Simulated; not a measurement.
{"material": "amorphous In₆₈Ga₃₂ oxide", "family": "amorphous oxide semiconductors", "design": {"base": "In", "second": "Ga", "second_percent": 32, "third": null, "third_percent": 0, "fourth": null, "fourth_percent": 0}, "nominal_atomic_percent": {"Ga": 12.8, "In": 27.2, "O": 60.0}, "method": "One cell of this glass, which learned potentials quenched from the melt and DFT then relaxed. One cell's values scatter about the glass's. Springs kept the hot anions from pairing. So fast a quench leaves more disorder than a real glass has, and the composition may really crystallise or unmix. VASP then calculated the cells in r²SCAN+rVV10 at one k-point, without spin. A cell counts as relaxed if no force is over 0.15 eV/Å. A learned potential proposes how the ions follow a strain or a field, and directions in which it slides are pinned. That can leave one cell's modulus a fifth too high. The moduli are Voigt's averages, an upper bound. Neighbours are counted within 1.32 times the cation's usual distance to its three nearest anions, and their means are over the cations. The mean bond length averages each kind of bond's median. The formation energy is from the elements' crystals and molecules, whose runs had their own cutoff and k-meshes, with no correction. The electrons' responses are plain r²SCAN's. ε∞ is from our DFT code, by perturbation theory on a 3×3×3 mesh, with the cells as VASP had relaxed them. The ions' part of κ is VASP's, with Born charges from a finite field at one k-point. The spectrum is VASP's, of independent electrons on a 3×3×3 mesh, with the empty bands raised by HSE06's shift. Tauc's line is fitted where α is 30,000 to 200,000 per cm, and no gap is given where it ends well below the cells' lowest transitions. The index is at 633 nm, from our DFT code's ε∞, with that spectrum's dispersion.", "check_against_measurements": {"summary": "Against measurements on dense films and bulk glasses of oxides and oxynitrides, this method's mean error, and its root-mean-square error in a change, were: density 1% low and 5% (45 cases); Young's modulus 18% low and 21% (29 cases); index 1% high and 3% (34 cases); dielectric constant κ 3% low and 37% (76 cases); Tauc gap 13% low and 23% (31 cases, and 1 with no value). Over amorphous materials of all sorts, they were 1% high and 2% for 50 bond lengths, and 1% high and 13% for 53 coordination numbers. No formation energy or thermal conductivity was compared. Those cases had ε∞ from VASP's finite field at one k-point, so the index and κ with our DFT code's ε∞ haven't been compared with measurements.", "properties": {"density": {"bar": "met", "least_change_taken_as_resolved": "12%"}, "Young's modulus": {"bar": "missed, with an error in a change of 21% (23% among films), against a bar of 11% and 64% for predicting no change", "least_change_taken_as_resolved": "26%"}, "refractive index": {"bar": "missed, with an error in a change of 4.1% among films, against a bar of 3.5% and 19% for predicting no change", "least_change_taken_as_resolved": "7%"}, "dielectric constant κ": {"bar": "missed, with an error in a change of 37% (45% among films), against a bar of 15% and 90% for predicting no change", "least_change_taken_as_resolved": "57%"}, "mean bond length": {"bar": "missed, with an error in a change of 2.7% among films, against a bar of 2% and 22% for predicting no change", "least_change_taken_as_resolved": "4%"}, "mean coordination number": {"bar": "missed, with an error in a change of 13% (15% among films), against a bar of 10% and 69% for predicting no change", "least_change_taken_as_resolved": "17%"}}}, "atoms_in_the_cell": {"Ga": 13, "In": 27, "O": 60}, "density_g_per_cm3": 6.358, "youngs_modulus_gpa": 98.744, "mean_coordination": 5.125, "mean_bond_length_angstrom": 2.082, "formation_energy_ev_per_atom": -1.837, "static_dielectric_constant": 16.307, "refractive_index": 2.127, "bulk_modulus_gpa": 107.644, "shear_modulus_gpa": 36.65, "electronic_dielectric_constant": 4.257, "hse06_gap_between_levels_at_gamma_ev": 2.248, "failures": [], "structure_from_the_learned_potential": {"cubic_cell_side_angstrom": 10.928, "positions_angstrom": {"Ga": [[6.167, 7.561, 8.562], [9.173, 7.38, 10.448], [9.244, 10.409, 0.466], [6.916, 6.359, 1.821], [5.612, 2.365, 8.565], [10.77, 4.481, 10.417], [2.507, 4.032, 9.043], [8.529, 5.774, 4.713], [0.725, 5.301, 4.714], [5.952, 8.731, 3.545], [4.556, 7.134, 5.93], [4.226, 4.162, 6.57], [8.352, 5.351, 8.318]], "In": [[3.753, 5.886, 3.266], [2.475, 1.443, 7.492], [2.987, 6.859, 10.44], [10.093, 0.415, 6.119], [7.709, 0.659, 3.359], [1.613, 1.195, 0.156], [3.105, 8.855, 2.555], [2.746, 3.781, 1.206], [9.331, 8.179, 6.933], [6.418, 9.323, 0.185], [10.504, 3.281, 2.657], [3.747, 9.79, 9.119], [1.63, 6.748, 7.678], [7.954, 10.876, 8.411], [0.431, 9.754, 9.01], [0.583, 10.628, 2.703], [2.471, 2.157, 4.238], [10.568, 3.725, 6.966], [9.016, 8.759, 3.452], [4.455, 0.532, 1.638], [7.415, 3.252, 5.949], [0.484, 6.649, 2.074], [6.112, 3.381, 3.01], [2.122, 9.549, 5.911], [5.757, 4.808, 10.627], [5.174, 0.58, 5.597], [7.975, 2.441, 0.559]], "O": [[3.899, 0.586, 3.825], [1.366, 5.646, 9.499], [1.165, 1.785, 2.636], [3.469, 1.998, 0.646], [8.034, 9.965, 1.84], [7.057, 4.526, 1.363], [3.304, 5.219, 7.761], [10.096, 0.329, 8.291], [3.96, 3.759, 2.99], [5.097, 6.244, 1.654], [10.597, 8.555, 2.187], [4.422, 7.902, 4.15], [2.505, 7.18, 1.478], [6.469, 1.971, 4.637], [6.293, 1.598, 1.862], [6.554, 10.163, 4.463], [0.309, 5.709, 6.46], [7.29, 7.443, 3.275], [0.805, 3.464, 4.783], [3.713, 4.856, 10.546], [9.655, 4.208, 8.884], [3.709, 2.468, 5.928], [1.384, 3.264, 10.47], [5.905, 3.75, 7.275], [8.565, 5.002, 6.501], [9.83, 3.332, 0.608], [9.857, 9.066, 10.292], [6.574, 3.011, 9.983], [1.271, 0.598, 5.894], [2.08, 8.391, 9.302], [4.98, 10.696, 10.505], [9.166, 7.004, 8.597], [1.69, 9.377, 3.949], [10.025, 5.325, 3.65], [7.12, 4.685, 4.308], [2.439, 10.432, 1.386], [9.706, 10.716, 4.03], [10.745, 0.376, 0.841], [3.063, 7.864, 6.658], [10.209, 6.129, 0.34], [3.738, 10.593, 7.032], [1.09, 4.648, 1.974], [8.504, 9.993, 6.555], [1.833, 6.465, 3.913], [6.348, 1.02, 7.528], [6.093, 7.533, 6.765], [1.369, 3.127, 7.799], [5.156, 9.339, 1.971], [9.168, 7.458, 5.065], [7.141, 9.039, 9.124], [8.626, 2.381, 2.731], [3.809, 2.563, 8.737], [9.251, 2.313, 6.184], [7.557, 7.461, 0.458], [4.73, 7.893, 9.713], [0.452, 8.701, 7.122], [2.013, 0.209, 9.236], [4.397, 5.436, 5.243], [6.771, 5.862, 9.131], [8.002, 0.503, 10.482]]}}, "structure_relaxed_by_dft": {"cubic_cell_side_angstrom": 10.906, "positions_angstrom": {"Ga": [[6.157, 7.548, 8.547], [9.149, 7.361, 10.434], [9.224, 10.392, 0.469], [6.901, 6.337, 1.82], [5.606, 2.359, 8.552], [10.749, 4.472, 10.398], [2.498, 4.031, 9.026], [8.495, 5.783, 4.686], [0.713, 5.291, 4.717], [5.949, 8.709, 3.542], [4.548, 7.117, 5.918], [4.216, 4.155, 6.559], [8.324, 5.325, 8.302]], "In": [[3.716, 5.874, 3.257], [2.472, 1.438, 7.466], [2.977, 6.85, 10.432], [10.078, 0.413, 6.097], [7.692, 0.664, 3.365], [1.615, 1.194, 0.146], [3.109, 8.844, 2.551], [2.742, 3.767, 1.2], [9.3, 8.157, 6.93], [6.428, 9.334, 0.179], [10.49, 3.27, 2.661], [3.741, 9.77, 9.096], [1.615, 6.749, 7.673], [7.947, 10.866, 8.388], [0.431, 9.743, 8.997], [0.581, 10.604, 2.686], [2.477, 2.148, 4.213], [10.541, 3.712, 6.957], [9.001, 8.753, 3.456], [4.459, 0.522, 1.615], [7.394, 3.25, 5.93], [0.471, 6.639, 2.09], [6.068, 3.374, 3.001], [2.121, 9.528, 5.891], [5.738, 4.797, 10.614], [5.163, 0.573, 5.584], [7.963, 2.44, 0.569]], "O": [[3.895, 0.563, 3.805], [1.342, 5.638, 9.487], [1.179, 1.784, 2.608], [3.484, 1.995, 0.635], [8.014, 9.945, 1.849], [7.056, 4.503, 1.361], [3.293, 5.229, 7.744], [10.083, 0.344, 8.272], [3.924, 3.736, 3.005], [5.071, 6.196, 1.655], [10.571, 8.549, 2.172], [4.405, 7.89, 4.142], [2.497, 7.161, 1.491], [6.438, 1.968, 4.628], [6.287, 1.592, 1.86], [6.551, 10.139, 4.469], [0.304, 5.697, 6.467], [7.284, 7.403, 3.29], [0.801, 3.447, 4.77], [3.698, 4.848, 10.52], [9.619, 4.166, 8.874], [3.705, 2.457, 5.908], [1.379, 3.249, 10.448], [5.901, 3.756, 7.269], [8.545, 5.001, 6.476], [9.817, 3.321, 0.621], [9.836, 9.049, 10.267], [6.563, 3.006, 9.973], [1.277, 0.604, 5.86], [2.068, 8.375, 9.294], [4.978, 10.688, 10.466], [9.163, 6.972, 8.585], [1.687, 9.363, 3.934], [10.001, 5.325, 3.627], [7.097, 4.671, 4.282], [2.438, 10.4, 1.353], [9.701, 10.705, 4.019], [10.722, 0.391, 0.832], [3.063, 7.858, 6.662], [10.188, 6.119, 0.359], [3.741, 10.567, 7.016], [1.101, 4.646, 1.977], [8.49, 9.973, 6.535], [1.818, 6.474, 3.927], [6.338, 1.017, 7.5], [6.108, 7.503, 6.739], [1.368, 3.12, 7.776], [5.162, 9.311, 1.957], [9.185, 7.454, 5.054], [7.146, 9.022, 9.099], [8.62, 2.371, 2.745], [3.798, 2.567, 8.706], [9.223, 2.303, 6.173], [7.529, 7.453, 0.464], [4.72, 7.879, 9.703], [0.449, 8.696, 7.104], [2.017, 0.213, 9.206], [4.392, 5.417, 5.217], [6.751, 5.851, 9.126], [7.967, 0.498, 10.463]]}}, "run_times": ["melt and quench on the learned potential PET-MAD-S 1.6, 6 runs (100 atoms): 5,705 to 9,880 s each on 4 vCPUs (AMD EPYC, Intel Xeon).", "r²SCAN response to a field in our DFT code, 4 runs (100 atoms): 27 to 30 s each on one H100."]}